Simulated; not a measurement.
{"formula": "Rb4Ce3SbSe8", "space_group": "R-3m", "property": "magnetic ground state among collinear orders", "method": {"name": "r²SCAN+rVV10", "program": "dft", "known_error": "On compounds of Ce, Yb and the actinides in our tests, it told rightly whether a magnet has a net moment or is an antiferromagnet in 29 of 41, and gave moments to 30 of 43 that have no magnetic order. Its competing phases and elements may have used any of our builds. Put on one zero, their energies agreed within 0.13 meV per atom in nine of ten, but about one magnetic run in fifty ended in another state."}, "notes": ["The moments are spins alone, and a site's is that within a sphere whose radius is about 0.4 of its atom's shortest bond.", "The values with spin–orbit coupling rest on a further run, with no atom moved and the spins started along c. All the others leave it out. A small change in Ce's spin doesn't show that the coupling matters little.", "r²SCAN leaves the 4f electron of trivalent Ce at the Fermi level, which can make an insulator a metal. A partly filled 4f shell has several states in r²SCAN, and a calculation can end in one that is up to 0.1 eV per atom above the lowest.", "The moment on Ce is the spin alone, without the orbital moment, which opposes the spin and is usually larger."], "caution": "Some of these results are doubtful; see the notes after them.", "values": {"magnetic_order": "ferrimagnetic", "kind_of_order_is_decided_in_this_method": false, "net_moment_μB_per_formula_unit": 1.0, "magnetisation_T": 0.023, "site_moments_μB": {"Ce": [1.01, -1.02]}, "with_spin_orbit": {"sizes_of_spin_moments_μB": {"Ce": 1.0}, "net_spin_moment_μB_per_formula_unit": 0.99}, "without_it_on_the_same_k_points": {"sizes_of_spin_moments_μB": {"Ce": 1.01}, "net_spin_moment_μB_per_formula_unit": 1.0}, "list_of_orders": [{"order": "spins opposed in 2/3 of the Ce–Ce pairs at 4.35 Å and 1/3 at 8.27 Å", "energy_meV_per_magnetic_atom": -1.0}, {"order": "the ground state's order (spins opposed in 2/3 of the Ce–Ce pairs at 4.35 Å and 2/3 at 8.27 Å)", "energy_meV_per_magnetic_atom": -0.7}, {"order": "spins opposed in none of the Ce–Ce pairs at 4.35 Å and all at 8.27 Å", "energy_meV_per_magnetic_atom": -0.6}, {"order": "parallel spins", "energy_meV_per_magnetic_atom": 0}]}, "structure": {"cell": {"a": 8.708, "c": 23.624}, "sites": [["Rb", "3a", 0, 0, 0], ["Rb", "9e", 0.5, 0, 0], ["Ce", "9d", 0.5, 0, 0.5], ["Sb", "3b", 0, 0, 0.5], ["Se", "6c", 0, 0, 0.2347], ["Se", "18h", 0.1632, 0.8368, 0.567]], "relaxed_in": "r²SCAN+rVV10", "starting_structure": "a calculated one from the Alexandria database"}, "ground_state": {"method": "r²SCAN+rVV10", "program": "dft", "energy_above_hull_meV_per_atom": 14}, "notes_on_the_results": {"notes": ["By their coarse meshes of k-points, the list's energies can be several meV off.", "The magnetic order is undecided, since the lowest states are too close to rank with confidence. One of them has opposed spins and no net moment, and the values are for another. Spins are opposed in 2/3 of the Ce–Ce pairs at 4.35 Å.", "No state is clearly lower than this one, of those found from five collinear starts. The list's distances and energies, per Ce, are from rougher runs with fewer k-points, on the structure relaxed from parallel spins. With the full k-points, and relaxed only where that promised a gain, this state lies 0.3 meV per Ce below parallel spins. Relaxing this order promised next to no gain, so its structure is the one to which the parallel start relaxed. In the rougher runs, an opposed order at −1.0 meV per Ce has a gap in r²SCAN+rVV10 that is 0.06 eV wider than parallel spins'. The list leaves out the state without moments, which lies at +659.", "Beside the open 4f shell of trivalent Ce, the gap in r²SCAN+rVV10 usually opens at the 4f levels, and one of this size was typically a third of HSE06's in our tests."]}}